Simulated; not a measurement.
{"formula": "LaNbSi", "space_group": "P4/nmm", "property": "a calculation that gave no result", "of": {"calculation": "the spins' linear response", "settings": {"transition": "Curie", "functional": "r2SCAN"}}, "method": {"name": "the spins' linear response, for the crystal as relaxed in r²SCAN", "program": "dft"}, "notes": ["The remaining notes are on the crystal's structure and ground state.", "r²SCAN can give a metal moments that are too large, or that the real one lacks, and can choose the wrong order."], "caution": "The crystal's structure or ground state is in some doubt; see the notes after the results.", "structure": {"origin_choice": 2, "cell": {"a": 4.071, "c": 8.47}, "sites": [["La", "2c", 0.25, 0.25, 0.3501], ["Nb", "2a", 0.75, 0.25, 0], ["Si", "2c", 0.25, 0.25, 0.7888]], "relaxed_in": "r²SCAN", "starting_structure": "a calculated one from the Alexandria database"}, "ground_state": {"method": "r²SCAN", "program": "dft", "energy_above_hull_meV_per_atom": 27, "magnetic_order": "ferromagnetic", "kind_of_order_is_decided_in_this_method": false}, "notes_on_the_results": {"notes": ["The calculation in r²SCAN gave no ordering temperature. The response couldn't be completed, as happens where a moment dies on the finer mesh or the state is unstable, so there are no values.", "The remaining notes are on the crystal's structure and ground state.", "The magnetic order is undecided, since a rougher run with opposed spins, which are slight within the atomic spheres, ended near or below parallel spins and wasn't followed up."]}, "run_times": {"this_calculation": ["r²SCAN single point (6 atoms, 100 k-points, spin-polarised, light settings): 7 s on 4 vCPUs (AMD EPYC).", "r²SCAN single point with exchange couplings, stopped by an error (6 atoms, 576 k-points, spin-polarised): 24 s on 16 vCPUs (AMD EPYC).", "Together these used 6.9 vCPU-minutes."]}}